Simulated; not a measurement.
{"formula": "Co5Ni6Pt", "space_group": "Cmmm", "property": "magnetic moments under pressure", "method": {"name": "r²SCAN, from cells of slightly less and more volume with the shape and atoms relaxed, at 0 K", "program": "dft", "known_error": "In our tests of r²SCAN on three strongly magnetic metals, the net moment's fall with pressure was within 12% of the measured one in two of them, but three times too small in YFe₂, and in 29 crystals whose d ln m/d ln V was 1 or more, another meta-GGA found no magnetic order in half, and typically differed by a factor of two in the rest."}, "notes": ["The values leave out spin–orbit coupling.", "The remaining notes are on the crystal's structure and ground state.", "r²SCAN puts the magnetic metals Cr, Fe and Co too low in energy beside many of their compounds, so one that has been made can seem unstable, most of all where that element is among its competing phases.", "r²SCAN can give a metal moments that are too large, or that the real one lacks, and can choose the wrong order."], "values": {"log_moment_slope_with_log_volume": 0.54, "hydrostatic_bulk_modulus_GPa": 221}, "structure": {"cell": {"a": 3.5, "b": 10.478, "c": 7.254}, "sites": [["Co", "2a", 0, 0, 0], ["Co", "4i", 0, 0.334, 0], ["Co", "4j", 0, 0.3243, 0.5], ["Ni", "4l", 0, 0.5, 0.2418], ["Ni", "8n", 0, 0.1686, 0.2442], ["Pt", "2d", 0, 0, 0.5]], "relaxed_in": "r²SCAN", "starting_structure": "a calculated one from the Alexandria database"}, "ground_state": {"method": "r²SCAN", "program": "dft", "energy_above_hull_meV_per_atom": 22, "magnetic_order": "ferromagnetic"}, "notes_on_the_results": {"notes": ["With 2% less and more volume (steps of 0.02 in ln V), and the shape and atoms relaxed, in the same magnetic order, the pressure changes by +4.64 and −4.20 GPa, which is a bulk modulus of 221 GPa. Each 1% of volume changes a by 0.32%, b by 0.31% and c by 0.37%.", "The integral of the spin density's size, which is 1.41 μB per atom, changes by −1.08% when squeezed and by +1.08% when stretched, so d ln m/d ln V is 0.54. The net moment changes by −0.129 and +0.131 μB per formula unit."]}, "run_times": {"this_property": ["r²SCAN relaxation in a fixed cell, 8 runs (12 atoms, 750 k-points, spin-polarised): from 32 s to 2.4 min (both of those: 3 steps) on 16 vCPUs, summing to 12 min."]}}